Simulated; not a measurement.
{"formula": "CaNH", "space_group": "Pnma", "property": "effective masses", "method": {"name": "r²SCAN without spin–orbit coupling or phonons, as the bare bands' conductivity masses, averaged over each edge's carriers at 300 K", "program": "The DFT code and BoltzTraP2 26.3.1", "known_error": "In our tests against HSE06 with spin–orbit coupling, r²SCAN's mean masses were 8% off for the electrons of 12 semiconductors and 13% off for the holes of nine, which were mostly too light."}, "notes": ["A carrier's mass is the harmonic mean over directions.", "The distance to the next band is the least at one k-point, among the states within 0.1 eV of the edge.", "The remaining notes are on the crystal's structure and ground state.", "The gap in r²SCAN is typically 20 to 30% too narrow, by our tests."], "values": {"electron_mass_mₑ": 0.38, "electron_masses_by_direction_mₑ": {"along c": 0.31, "along b": 0.38, "along a": 0.5}, "electron_density_of_states_mass_mₑ": 0.38, "effective_density_of_conduction_states_at_300_K_per_cm3": 5.8e+18, "conduction_bottom_at": "Γ", "distance_to_the_next_conduction_band_eV": 0.92, "hole_mass_mₑ": 0.69, "hole_masses_by_direction_mₑ": {"along a": 0.3, "along b": 1.4, "along c": 3.5}, "hole_density_of_states_mass_mₑ": 1.1, "effective_density_of_valence_states_at_300_K_per_cm3": 2.8e+19, "valence_top_at": "Γ", "distance_to_the_next_valence_band_eV": 0.23}, "structure": {"cell": {"a": 5.058, "b": 4.823, "c": 6.039}, "sites": [["Ca", "4c", 0.2474, 0.25, 0.0661], ["N", "4c", 0.2488, 0.25, 0.4462], ["H", "4c", 0.2333, 0.25, 0.617]], "relaxed_in": "r²SCAN", "starting_structure": "a calculated one from the Alexandria database"}, "ground_state": {"method": "r²SCAN", "program": "dft", "energy_above_hull_meV_per_atom": 0, "magnetic_order": "none"}, "run_times": {"this_property": ["r²SCAN single point with band energies (12 atoms, 72 k-points, bands at 75 k-points): 6 s on 4 vCPUs (AMD EPYC).", "r²SCAN single point with band energies, 5 runs (12 atoms, 72 k-points): from 5 s (bands at 133 k-points) to 9 s (bands at 320 k-points) on 16 vCPUs (Intel Xeon), summing to 34 s.", "BoltzTraP2, band interpolation and Boltzmann transport (12 atoms, 4 bands, 686 irreducible k-points): 37 s on 4 vCPUs (AMD EPYC).", "Together these used 12 vCPU-minutes."]}}